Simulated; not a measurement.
{"property": "adsorption energy", "adsorbate": "Pt(MeCp)Me3", "adsorbate_name": "trimethyl(methylcyclopentadienyl)platinum", "adsorbate_formula": "C9H16Pt", "surface": "bare W(110)", "series": ["Adsorption of Pt(MeCp)Me3 on the close-packed faces of bare metals, changing the metal", "Adsorption of Pt(MeCp)Me3 on the metals, nitrides and oxides that meet in selective deposition, changing the surface"], "definition": "The energy of the slab with one adsorbate, less those of the relaxed clean slab and the free adsorbate, so that a negative one means binding. It has no zero-point, thermal or spin–orbit term.", "method": "Plane-wave PAW DFT, with a dipole correction and Gaussian smearing of 0.2 eV, extrapolated to none. r²SCAN+rVV10 relaxed the slabs at a cutoff of 570 eV with a Γ-centred 3×3 mesh. rev-vdW-DF2 and vdW-DF2 each relaxed the lowest structure and its references again, with no search of its own (so a looser form may be lower in it) and with the slab scaled to its own lattice, at 510 eV (570 for vdW-DF2). The free adsorbate is in a box, at Γ with 0.01 eV of smearing, relaxed from a conformer that the learned potential OrbMol chose. The DFT code's cutoffs are the middle of a smooth edge, and its single points have its search for lower electronic states. The slab's runs have no spin.", "slab": "The slab was cut from the bulk crystal, with 4 atomic layers. The lowest 2 are held at the bulk's places. Its cell has 64 W, and one adsorbate on one side, which is 0.88 per nm².", "search": "The learned potential PET-MAD with D3 and another learned potential proposed poses from 240 starts and 48 further moves. DFT took a few steps in 14 trials, and went on to relax 5. The search was for the whole molecule, and didn't look for its reactions, whose products may lie much lower. A further search with PET-MAD, from 80 more starts, let the molecule's ligands slip on its metal, and DFT's trials include its best whole poses. Starts were put in contact, so a barrier may lie between the gas and a structure here.", "known_errors": "Against 16 measured energies of NH₃ and small organic molecules on Cu, Ag, Au and Pt, r²SCAN+rVV10 failed our check. It missed them by 0.22 eV on average (31% of their mean), always binding too strongly, and changes between like cases by 0.22 eV (42%). The other methods' errors in the energies were 11% in rev-vdW-DF2, 34% in vdW-DF2 and 55% in RPBE (4 cases). None of those adsorbates had Pt. Against the RPA on its own structures, on Cu, Ru, Mo and TiN, r²SCAN+rVV10 bound molecules more strongly by 0.42 eV on average (44%, in 38 cases), and atoms and radicals by 0.45 eV (12%, in 17). rev-vdW-DF2 did so by 21% and 13%. In 70 random cases, two searches that were at least as thorough as this one differed by over 0.05 eV in five (by up to 1.2 eV, or about 50%), and in a sixth only one of them found a minimum with the molecule whole. So a lower structure is missed in a few per cent or more. In 25 cases, 1.3 to 2 times the area moved the energy by 0.02 eV on average (1%), and 0.19 at most. On ten metallic faces two more held layers moved CO's and O's energies by 0.06 eV on average (2%), and by 0.13 at most.", "notes": ["A ligand has slipped or loosened, so that 4 of the molecule's 8 Pt–C bonds are still near a normal length."], "doubts": ["Some of these results are doubtful; see the notes after them."], "adsorption_energy_eV": {"r²SCAN+rVV10": -4.65, "rev-vdW-DF2": -4.07, "vdW-DF2": -2.14}, "agreement": "The 3 functionals agree on the sign. They span 2.51 eV, or 54% of r²SCAN+rVV10's value.", "lower_product_from_another_start": {"about": "So in r²SCAN+rVV10 the whole adsorbate is at best metastable. The barrier to this wasn't calculated and may be high, and other products may lie lower.", "binding": "It is split into C8H13Pt (bonded to the surface's W) and CH3 (bonded to the surface's W). Within the adsorbate 3 Pt–C bonds opened.", "energy_from_the_same_zero_eV": {"r²SCAN+rVV10": -4.78, "rev-vdW-DF2": -4.2, "vdW-DF2": null}, "why_null": {"vdW-DF2": "It didn't keep this form in that functional. It is split into C2H6Pt (bonded to the surface's W), C6H7 (bonded to the surface's W) and CH3 (bonded to the surface's W). Within the adsorbate 6 Pt–C bonds opened."}}, "in_r²SCAN+rVV10": {"geometry": {"about": "A bond here is a distance within 0.4 Å of the sum of two covalent radii, or 0.3 Å with H.", "binding": "Its Pt is bonded to 4 W of the surface; 5 of its C are each bonded to 1 W of the surface; 1 of its C is bonded to 3 W of the surface; 2 of its H are each bonded to 1 W of the surface. Within the adsorbate 4 Pt–C bonds opened.", "bonds_to_the_surface": {"adsorbate Pt (which had bonds to 8 C) to surface W": {"ang": [2.6, 2.63, 3.05, 3.1], "bond_index_ICOBI": [0.34, 0.32, 0.17, 0.17]}, "adsorbate C (which had bonds to 2 C, 1 H and 1 Pt) to surface W": {"ang": [2.13, 2.25, 2.34, 2.36, 2.42, 2.53], "bond_index_ICOBI": [0.52, 0.49, 0.29, 0.32, 0.25, 0.19]}, "adsorbate H (which had bonds to 1 C) to surface W": {"ang": [1.99, 2.23], "bond_index_ICOBI": [0.1, 0.04]}, "adsorbate C (which had bonds to 3 H and 1 Pt) to surface W": {"ang": [2.45], "bond_index_ICOBI": [0.26]}, "adsorbate C (which had bonds to 3 C and 1 Pt) to surface W": {"ang": [2.63], "bond_index_ICOBI": [0.18]}}, "height_of_its_lowest_C_over_the_outermost_W_ang": 1.8, "its_most_changed_bonds_free_and_adsorbed_ang": {"Pt–C": [[2.327, 4.567], [2.349, 4.516], [2.325, 3.375], [2.332, 3.273]], "C–C": [[1.413, 1.55], [1.434, 1.515], [1.431, 1.489], [1.421, 1.461]], "C–H": [[1.092, 1.158], [1.079, 1.114], [1.093, 1.109], [1.079, 1.093]]}, "largest_move_in_the_slab_but_for_H_ang": {"W": 0.15}, "shortest_distance_to_its_periodic_images_ang": 3.43}, "parts_of_the_energy_eV": {"straining_the_slab": 0.41, "straining_the_adsorbate": 5.39, "between_its_periodic_images_without_the_slab": -0.01, "joining_the_two_in_those_shapes": -10.44}, "rVV10's_term_within_the_whole_eV": -1.23, "bader_charges_e": {"net_on_the_adsorbate's_atoms": -1.88, "at_its_closest_bonds_before_and_after": {"adsorbate C (which had bonds to 3 H and 1 Pt)": [-0.07, -0.28], "adsorbate Pt (which had bonds to 8 C)": [0.55, -0.08], "adsorbate C (which had bonds to 2 C, 1 H and 1 Pt)": [-0.12, -0.25], "adsorbate C (which had bonds to 3 C and 1 Pt)": [-0.06, -0.18]}}, "dipole_of_the_free_adsorbate_debye": 1.8, "work_function_clean_and_covered_eV": [4.99, 4.03], "d_band_centre_of_the_clean_site_from_the_fermi_level_eV": {"W": 0.0}, "other_relaxed_structures": [{"binding": "1 of its C is bonded to 2 W of the surface; its Pt is bonded to 2 W of the surface; 1 of its C is bonded to 3 W of the surface; 4 of its H are each bonded to 1 W of the surface; 2 of its C are each bonded to 1 W of the surface. Within the adsorbate 2 Pt–C bonds opened.", "closest_bonds": ["adsorbate C (which had bonds to 2 C, 1 H and 1 Pt) to surface W, 2.19 Å", "adsorbate Pt (which had bonds to 8 C) to surface W, 2.83 Å"], "energy_from_the_same_zero_eV": -2.78}, {"binding": "3 of its C are each bonded to 1 W of the surface; 2 of its C are each bonded to 2 W of the surface; 2 of its H are each bonded to 1 W of the surface. Within the adsorbate 4 Pt–C bonds opened.", "closest_bonds": ["adsorbate C (which had bonds to 3 C and 1 Pt) to surface W, 2.11 Å", "adsorbate C (which had bonds to 2 C, 1 H and 1 Pt) to surface W, 2.27 Å"], "energy_from_the_same_zero_eV": -1.99}], "structure": {"about": "In Å, from the slab's nearest atom, with z along the outward normal.", "cell_ang": [[10.951, 0.0, 0.0], [-3.65, 10.325, 0.0], [0.0, 0.0, 28.0]], "adsorbate": ["Pt 1.00 1.36 2.03", "C 3.74 5.01 2.06", "C 2.43 5.64 2.11", "C 2.25 6.98 2.76", "C 1.40 4.61 2.08", "C 2.09 3.27 2.23", "C 3.51 3.59 1.69", "H 4.56 5.34 2.68", "H 2.64 6.94 3.78", "H 1.20 7.29 2.79", "H 2.82 7.80 2.27", "H 0.48 4.77 2.64", "H 2.24 3.04 3.28", "H 4.31 2.91 2.05", "C -0.07 -0.40 2.42", "H -1.00 -0.19 2.94", "H 0.56 -1.07 3.02", "H -0.40 -1.14 1.59", "C -0.17 2.07 3.66", "H -1.19 2.22 3.30", "H 0.22 3.02 4.04", "H -0.16 1.34 4.47", "C 2.41 0.58 3.42", "H 2.01 0.62 4.43", "H 2.63 -0.45 3.15", "H 3.34 1.16 3.36"], "nearest_atoms_of_the_slab": ["W 0.00 0.00 0.00", "W 3.73 5.24 -0.07", "W 4.65 2.63 -0.13", "W 0.95 5.25 -0.03", "W 1.89 2.67 -0.03", "W 2.77 7.83 -0.14", "W 0.97 -2.57 -0.15", "W -1.79 -2.54 -0.20", "W 2.77 0.07 -0.10", "W -0.88 2.61 -0.10", "W -2.73 0.05 -0.15", "W 0.03 7.82 -0.15", "W 6.46 5.21 -0.15", "W -1.77 5.18 -0.14", "W 1.84 10.40 -0.14", "W 7.35 2.63 -0.14"]}}, "as_the_other_functionals_relaxed_it": {"rev-vdW-DF2": {"lattice_longer_by_percent": 0.3, "binding": "Its Pt is bonded to 4 W of the surface; 4 of its C are each bonded to 1 W of the surface; 1 of its C is bonded to 3 W of the surface; 1 of its H is bonded to 1 W of the surface. Within the adsorbate 4 Pt–C bonds opened.", "bond_from_its_Pt_to_W_ang": 2.61}, "vdW-DF2": {"lattice_longer_by_percent": 2.7, "binding": "Its Pt is bonded to 4 W of the surface; 3 of its C are each bonded to 1 W of the surface; 1 of its C is bonded to 2 W of the surface. Within the adsorbate 4 Pt–C bonds opened.", "bond_from_its_Pt_to_W_ang": 2.67}}, "orbital_levels_from_the_vacuum_eV": {"about": "An empty level within 1.2 eV of the vacuum is left out.", "r²SCAN+rVV10": {"free_adsorbate": {"highest_filled": -5.28}}}, "notes_on_the_results": {"doubts": ["It counts as whole, but has 4 Pt–C bonds stretched by over 18%, and so has gone part of the way to a reaction."]}, "runs_below": "They are those on the slab with its adsorbate, and any that ran out of memory. The references' had like inputs, and are left out with their warnings. The first steps were stopped after six on purpose, which the DFT code can call a failure.", "run_times": ["relaxations with a learned potential, and not DFT (90 atoms): 36 s on one shared H100.", "search for poses with the learned potential PET-MAD-S 1.6.0 and D3, 2 runs (90 atoms): 910 to 946 s each on 16 vCPUs (AMD EPYC).", "r²SCAN+rVV10 first steps from several poses in the DFT code, 4 runs (90 atoms): 1,258 to 2,647 s each on 8 vCPUs (AMD EPYC, Intel Xeon).", "r²SCAN+rVV10 relaxation, 5 runs (90 atoms): 648 to 2,282 s each on 8 vCPUs (AMD EPYC, Intel Xeon).", "run in the DFT code that needed more memory, 2 runs: 329 to 809 s each on 8 vCPUs (AMD EPYC, Intel Xeon).", "r²SCAN+rVV10 single point (90 atoms): 448 s on 16 vCPUs (AMD EPYC).", "r²SCAN+rVV10 single point, 3 runs (90 atoms): 1,255 to 1,271 s each on 8 vCPUs (Intel Xeon).", "rev-vdW-DF2 relaxation, 2 runs (90 atoms): 578 to 1,070 s each on 8 vCPUs (AMD EPYC, Intel Xeon).", "rev-vdW-DF2 single point, 2 runs (90 atoms): 210 to 312 s each on 8 vCPUs (Intel Xeon).", "vdW-DF2 relaxation, 2 runs (90 atoms): 1,884 to 5,180 s each on 8 vCPUs (AMD EPYC, Intel Xeon).", "vdW-DF2 single point, 2 runs (90 atoms): 92 to 121 s each on 16 vCPUs (AMD EPYC, Intel Xeon)."]}